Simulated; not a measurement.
{"material": "amorphous Pr₁O₁.₂₉N₀.₁₄ on 4H-SiC", "family": "amorphous insulators on GaN and silicon carbide", "design": {"channel": "4H-SiC", "host": "Pr", "guest": null, "share": 0.2, "nitrogen": 0.1}, "what": "one cell of amorphous Pr₁O₁.₂₉N₀.₁₄", "formula": "Pr38N6O48", "method": "Quenched from the melt with the learned potential PET-MAD, which also gave the vibrations, and relaxed with its cell in r²SCAN (our DFT code). The gap with vibrations is from one snapshot, so its difference from the gap at rest is noisy. A gap is at Γ. It passes over one filled level for every 20 anions, and up to as many empty ones that are spread over fewer than ten atoms. The optical permittivity is from r²SCAN in VASP.", "check_against_measurements": {"summary": "Barriers for holes were compared with 18 photoemission values from three groups, mostly of simple oxides on GaN. A change of insulator within one group's values was 0.63 eV off, against 1.03 eV for predicting no change, but among the metal oxides alone it was hardly better than predicting no change. Barriers for electrons failed the same check (1.6 eV off, no better than no change), and oxynitrides, the interface's own dipole and the other properties are unchecked.", "properties": {"barrier for holes": {"bar": "missed, with an error in a change of 0.63 eV, where 0.5 was allowed and predicting no change gives 1.03", "least_change_taken_as_resolved": "0.65 eV"}}, "failed": {"barrier for electrons": "an error in a change of 1.63 eV, against a bar of 0.50 and 1.60 for predicting no change"}}, "known_limit": "Against 12 measured cases on GaN and SiC, ten of this method's conduction edges were within about 0.8 eV, as often high as low. MgO's was about 3 eV too low, and that of an oxide of Al and Ti 1.5 eV too high. So a change in the barrier for electrons between insulators was no better than predicting none. Where our DFT code holds a lanthanide's 4f shell in the core, it uses pslibrary's PAW files with an added f projector. That projector was set by agreement with VASP, so a repeat in VASP isn't wholly independent.", "caveats": ["The learned potential treated Pr as La. DFT has Pr with its 4f shell in the core, so the edges leave out any 4f levels.", "By our own rule, a cell is partly crystallised if its cations' strongest Bragg peak is over half a perfect crystal's. Glassy ones have 0.15 to 0.4 of it, and some lie between.", "The hybrid's gaps of these glasses can miss those of real films by about 2 eV either way. Silica's is 9.9 eV against a measured 8.9 (Afanas'ev and Stesmans, 2000), and MgO's barriers on GaN are 2.3 eV for holes and 0.1 for electrons, against a measured 1.2 and 2.8 (Supardan and colleagues, 2019)."], "quench_ps": 14.1, "partly_crystallised": false, "density_g_cm3": 6.184, "optical_permittivity_zz": 5.023, "gap_ev": {"r2scan": 2.389, "hse06": 3.091, "dielectric_dependent_pbe0": 3.457, "dielectric_dependent_pbe0_with_vibrations": 3.251}, "cations": {"Pr": {"anions_around": 5.921, "median_bond_angstrom": 2.428}}, "largest_force_left_ev_angstrom": 0.672, "structure_from_learned_potential": {"lattice_angstrom": [[11.828, 0.0, 0.0], [0.0, 11.828, 0.0], [0.0, 0.0, 11.828]], "sites_fractional": [["Pr", 0.7474, 0.7395, 0.743], ["Pr", 0.4137, 0.2634, 0.8432], ["Pr", 0.275, 0.9706, 0.6016], ["Pr", 0.3081, 0.193, 0.1544], ["O", 0.8918, 0.67, 0.4572], ["Pr", 0.6022, 0.2066, 0.222], ["Pr", 0.6031, 0.9831, 0.0594], ["Pr", 0.7332, 0.2539, 0.9047], ["O", 0.6512, 0.7851, 0.5411], ["Pr", 0.3941, 0.6812, 0.194], ["O", 0.5678, 0.3862, 0.871], ["O", 0.5129, 0.6265, 0.0319], ["Pr", 0.9422, 0.7304, 0.2804], ["Pr", 0.1668, 0.4706, 0.2852], ["N", 0.8342, 0.8542, 0.1458], ["O", 0.758, 0.4045, 0.0461], ["O", 0.6612, 0.0276, 0.3341], ["Pr", 0.6975, 0.7084, 0.0999], ["N", 0.3561, 0.8841, 0.777], ["Pr", 0.223, 0.9596, 0.936], ["Pr", 0.6118, 0.4592, 0.6849], ["O", 0.4864, 0.9789, 0.5518], ["Pr", 0.1099, 0.2295, 0.4581], ["O", 0.7907, 0.5992, 0.2398], ["O", 0.8145, 0.9202, 0.7058], ["Pr", 0.9425, 0.4956, 0.5591], ["Pr", 0.4602, 0.7319, 0.5867], ["O", 0.3518, 0.1302, 0.7076], ["Pr", 0.521, 0.9987, 0.7677], ["Pr", 0.1052, 0.707, 0.7611], ["O", 0.5541, 0.5606, 0.2544], ["Pr", 0.7656, 0.2638, 0.4715], ["O", 0.2468, 0.3668, 0.799], ["Pr", 0.6913, 0.984, 0.5409], ["O", 0.59, 0.8597, 0.9068], ["O", 0.446, 0.355, 0.647], ["Pr", 0.8458, 0.0267, 0.2621], ["Pr", 0.872, 0.4207, 0.2166], ["O", 0.8306, 0.0892, 0.0475], ["Pr", 0.4792, 0.9403, 0.3409], ["O", 0.7907, 0.2379, 0.2694], ["O", 0.2603, 0.547, 0.1142], ["O", 0.9991, 0.9279, 0.3601], ["O", 0.5646, 0.6514, 0.7438], ["O", 0.9197, 0.6286, 0.7192], ["O", 0.1025, 0.0899, 0.6079], ["N", 0.0753, 0.8297, 0.9155], ["O", 0.9575, 0.3572, 0.3991], ["O", 0.0064, 0.321, 0.927], ["O", 0.4446, 0.3368, 0.1942], ["Pr", 0.1248, 0.6949, 0.0615], ["Pr", 0.8972, 0.5116, 0.8896], ["O", 0.044, 0.0683, 0.8978], ["Pr", 0.6942, 0.6272, 0.4162], ["O", 0.4522, 0.0603, 0.1943], ["O", 0.5284, 0.5659, 0.5183], ["O", 0.158, 0.0418, 0.1311], ["Pr", 0.5585, 0.4442, 0.063], ["O", 0.1191, 0.5278, 0.482], ["O", 0.8022, 0.6979, 0.928], ["N", 0.0887, 0.5717, 0.9063], ["Pr", 0.1809, 0.9432, 0.2922], ["O", 0.2806, 0.3322, 0.4456], ["O", 0.7899, 0.3949, 0.766], ["O", 0.0164, 0.5527, 0.1847], ["O", 0.5749, 0.2774, 0.4048], ["O", 0.5471, 0.8249, 0.1943], ["O", 0.3183, 0.5807, 0.3537], ["O", 0.6366, 0.158, 0.6114], ["O", 0.2736, 0.0784, 0.4078], ["O", 0.3056, 0.7962, 0.0356], ["Pr", 0.4575, 0.4432, 0.3768], ["Pr", 0.1811, 0.4189, 0.9792], ["O", 0.3389, 0.8284, 0.4283], ["O", 0.7468, 0.4619, 0.5132], ["N", 0.5656, 0.1242, 0.9133], ["Pr", 0.4338, 0.7288, 0.8856], ["O", 0.8586, 0.0866, 0.4732], ["Pr", 0.4468, 0.1935, 0.5344], ["Pr", 0.9688, 0.9513, 0.5691], ["Pr", 0.0179, 0.174, 0.0561], ["Pr", 0.2609, 0.4466, 0.619], ["N", 0.5695, 0.1874, 0.0192], ["O", 0.1227, 0.8395, 0.5954], ["O", 0.2569, 0.198, 0.9657], ["O", 0.084, 0.3343, 0.6191], ["Pr", 0.8996, 0.9107, 0.9485], ["O", 0.2828, 0.6441, 0.6442], ["O", 0.149, 0.7503, 0.2643], ["Pr", 0.1879, 0.703, 0.4618], ["Pr", 0.1135, 0.2141, 0.7732], ["O", 0.1341, 0.3039, 0.1743]]}, "structure_after_r2scan": {"lattice_angstrom": [[11.518, 0.225, 0.393], [0.225, 12.164, 0.007], [0.393, 0.007, 11.912]], "sites_fractional": [["Pr", 0.7607, 0.7404, 0.6692], ["Pr", 0.4163, 0.2606, 0.8448], ["Pr", 0.2854, 0.9733, 0.6021], ["Pr", 0.3067, 0.1954, 0.1791], ["O", 0.8446, 0.6764, 0.4933], ["Pr", 0.6059, 0.2079, 0.2256], ["Pr", 0.6198, 0.983, 0.0763], ["Pr", 0.7419, 0.2944, 0.9274], ["O", 0.6214, 0.7885, 0.5256], ["Pr", 0.3883, 0.689, 0.1899], ["O", 0.5597, 0.3843, 0.881], ["O", 0.5198, 0.6241, 0.0358], ["Pr", 0.9478, 0.6996, 0.3012], ["Pr", 0.174, 0.4855, 0.2735], ["N", 0.8409, 0.813, 0.1696], ["O", 0.7211, 0.4275, 0.069], ["O", 0.6505, 0.0152, 0.3077], ["Pr", 0.6951, 0.6663, 0.1302], ["N", 0.3948, 0.8803, 0.76], ["Pr", 0.2296, 0.9461, 0.9196], ["Pr", 0.6103, 0.4646, 0.6987], ["O", 0.4611, 0.0259, 0.5024], ["Pr", 0.1181, 0.2421, 0.4339], ["O", 0.8028, 0.5706, 0.2681], ["O", 0.7905, 0.9224, 0.6565], ["Pr", 0.9362, 0.4939, 0.5536], ["Pr", 0.4428, 0.7248, 0.6102], ["O", 0.3214, 0.137, 0.7101], ["Pr", 0.5709, 0.0127, 0.7823], ["Pr", 0.1023, 0.7119, 0.755], ["O", 0.5508, 0.5722, 0.2612], ["Pr", 0.7767, 0.2604, 0.4557], ["O", 0.2264, 0.3459, 0.8101], ["Pr", 0.6642, 0.9842, 0.5092], ["O", 0.6413, 0.8785, 0.9043], ["O", 0.4426, 0.362, 0.6719], ["Pr", 0.8528, 0.9886, 0.2633], ["Pr", 0.8848, 0.4028, 0.1961], ["O", 0.8409, 0.0393, 0.0652], ["Pr", 0.4515, 0.9422, 0.3262], ["O", 0.802, 0.2349, 0.2577], ["O", 0.2883, 0.5347, 0.1036], ["O", 0.9984, 0.8832, 0.3763], ["O", 0.5843, 0.6549, 0.7442], ["O", 0.9283, 0.6321, 0.7149], ["O", 0.1034, 0.1018, 0.5786], ["N", 0.0751, 0.8292, 0.9205], ["O", 0.9472, 0.3514, 0.408], ["O", 0.9602, 0.3319, 0.0012], ["O", 0.4426, 0.3346, 0.2241], ["Pr", 0.1425, 0.6853, 0.0439], ["Pr", 0.8995, 0.5306, 0.8855], ["O", 0.077, 0.0934, 0.8837], ["Pr", 0.6759, 0.6104, 0.4262], ["O", 0.461, 0.069, 0.1871], ["O", 0.5108, 0.553, 0.538], ["O", 0.1928, 0.0547, 0.0876], ["Pr", 0.4988, 0.4409, 0.0647], ["O", 0.0648, 0.5741, 0.4206], ["O", 0.8017, 0.6823, 0.9553], ["N", 0.1043, 0.5674, 0.889], ["Pr", 0.1612, 0.9411, 0.2434], ["O", 0.2931, 0.3365, 0.4629], ["O", 0.7971, 0.4113, 0.7757], ["O", 0.0323, 0.5402, 0.1535], ["O", 0.5825, 0.2858, 0.4136], ["O", 0.5426, 0.8231, 0.1758], ["O", 0.3141, 0.589, 0.3563], ["O", 0.623, 0.1407, 0.6256], ["O", 0.2403, 0.0746, 0.3464], ["O", 0.3139, 0.7936, 0.0218], ["Pr", 0.4528, 0.449, 0.3834], ["Pr", 0.1587, 0.4099, 0.994], ["O", 0.3508, 0.8279, 0.4688], ["O", 0.7411, 0.4544, 0.5318], ["N", 0.5845, 0.1311, 0.9297], ["Pr", 0.4939, 0.7554, 0.9017], ["O", 0.84, 0.0737, 0.4533], ["Pr", 0.4529, 0.2111, 0.5482], ["Pr", 0.9697, 0.9649, 0.554], ["Pr", 0.0085, 0.1434, 0.0568], ["Pr", 0.257, 0.4446, 0.6424], ["N", 0.5999, 0.1828, 0.0303], ["O", 0.1241, 0.8507, 0.6048], ["O", 0.3296, 0.2993, 0.0181], ["O", 0.0826, 0.3568, 0.6083], ["Pr", 0.8766, 0.8586, 0.9766], ["O", 0.2525, 0.6349, 0.6255], ["O", 0.1581, 0.7369, 0.2434], ["Pr", 0.188, 0.7219, 0.453], ["Pr", 0.1222, 0.2082, 0.7392], ["O", 0.1281, 0.3018, 0.2212]]}, "run_times": ["r²SCAN and HSE06 on the channel's crystal in our DFT code (8 atoms): 8 s on 16 vCPUs (Intel Xeon).", "melt, quench and vibrations of the glass with PET-MAD, 6 runs (92 atoms): 1,546 to 1,641 s each on 4 vCPUs (AMD EPYC).", "r²SCAN relaxation of the glass in our DFT code, 6 runs (92 atoms): 495 to 976 s each on 16 vCPUs (Intel Xeon).", "levels of the glass in our DFT code, once with HSE06 and twice with dielectric-dependent PBE0, 6 runs (92 atoms): 332 to 508 s each on 16 vCPUs (AMD EPYC, Intel Xeon).", "melt and quench of the insulator on the channel with PET-MAD, 10 runs (267 atoms): 867 to 1,894 s each on 16 vCPUs (AMD EPYC, Intel Xeon).", "r²SCAN relaxation of the stack in our DFT code, 10 runs (363 atoms): 298 to 658 s each on 16 vCPUs (AMD EPYC, Intel Xeon)."]}